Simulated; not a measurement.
{"formula": "Ga2O3", "space_group": "R-3c", "property": "point defect", "of": {"defect": "F on O's site"}, "method": {"name": "r²SCAN supercell at one k-point, searched from several starting structures in PBEsol, corrected for its size, and set against HSE06's band edges, with the energies of the states that are stable or nearly so from a larger supercell of 190 atoms", "program": "VASP 6.6.1, with our DFT code for the band edges and the permittivity, and pydefect 0.10.1 for the correction", "known_error": "Twenty donors' levels were 0.15 eV from measured ones on average, but the seven deeper than 0.1 eV were 0.4 off and the worst 1.4; formation energies were 0.5 eV off for Schottky and Frenkel pairs, nearly all in halides, and a like calculation of neutral oxygen vacancies was 0.8 eV off; those tests had no larger supercell."}, "notes": ["Charges from +1 to −1 were calculated, in a supercell of 80 atoms whose images lie 10.0 Å apart. There, at one mean-value k-point, away from Γ, VASP relaxed nine defect structures with PBEsol, and then, with r²SCAN, the best at each charge that the defect held. A relaxation stops, often at its first step in the second functional, once it is predicted to gain under 4 meV more in the first or 8 meV in the second, and that gain is counted. One that runs out of steps may have up to 50 meV left. The size correction (after Kumagai and Oba) uses a static permittivity of 12.3 to 18.0 by axis.", "A DX centre isn't ruled out, since the search has missed that deep state of charge −1 in other such donors. Only the nearest neighbours are listed, so longer bonds may be left out. HSE06 often makes so wide a gap too narrow, by a few tenths of an eV or, in the widest, by over 2 eV, so levels may lie further from one edge or both than is given, and one just inside the true gap may be missed. The edges' error also passes into the formation energies of charged states, and of those with a shallow or localised carrier.", "The remaining notes are on the crystal's structure and ground state.", "The measured crystal that matches it was made under high pressure, and may be only metastable at normal pressure.", "A real form can lie above another if it is made at high pressure or temperature. DFT can also misrank two forms, as r²SCAN puts rutile above anatase, and hcp Co above bcc.", "The gap in r²SCAN is typically 20 to 30% too narrow, by our tests."], "caution": "The crystal's structure or ground state is in some doubt; see the notes after the results.", "structure": {"cell": {"a": 4.985, "c": 13.441}, "sites": [["Ga", "12c", 0, 0, 0.1446], ["O", "18e", 0.3036, 0, 0.25]], "relaxed_in": "r²SCAN", "starting_structure": "a measured one from the Crystallography Open Database"}, "values": {"host_band_gap_eV": 4.62, "stable_charges": [1, 0], "further_charges_may_be_stable": true, "transition_levels": [{"charges": "+1/0", "above_valence_band_eV": 4.6, "below_conduction_band_eV": 0.02, "kind": "shallow donor"}], "formation_energy_with_fermi_level_at_valence_band_top_eV": {"+1": -3.11, "0": 1.49}, "formation_energy_with_fermi_level_in_mid_gap_eV": -0.8, "growth_for_these_energies": {"favours_the_defect": "most", "chemical_potentials_from_elements_at_0_K_eV": {"F": -3.78, "O": -3.27}, "in_equilibrium_with": ["solid GaO from our own calculations", "solid GaF₃ from the Materials Project"]}}, "ground_state": {"method": "r²SCAN", "program": "our DFT code", "energy_above_hull_meV_per_atom": 18, "magnetic_order": "none"}, "notes_on_the_results": {"notes": ["Aligned by the mean electrostatic potential, HSE06's valence-band top lies 0.80 eV below r²SCAN's, and its conduction-band bottom 0.27 eV above r²SCAN's, whose gap is 3.55 eV with the supercell's settings. Unless it is said below, a deep level stays put while those edges move, so its depth changes by that edge's shift.", "With r²SCAN, VASP also relaxed the states that are stable or nearly so in a larger supercell, of 190 atoms whose images lie 13.3 Å apart, and corrected them likewise. That changed their energies by +0.01 eV at +1. The results include those changes, while the structures and any other state's energy are the first cell's. Counting from the valence-band top, the first cell alone gave (+1/0) shallow, about 0.018 eV from the conduction-band bottom by a hydrogen-like model.", "The level (+1/0) is shallow: no deeper state of its electron was found by a search that began in PBEsol, and a hydrogen-like model with a calculated band mass of 0.26 free-electron masses binds it by roughly 0.018 eV.", "At a charge of +1, it has 4 Ga at 2.03 to 2.28 Å, where O had 4 Ga at 1.93 to 2.07 Å.", "F₂ and O₂ are taken as no richer than at 1000 K and 1 bar, and all else is at 0 K. With the Fermi level less than 3.11 eV above the valence-band top its energy is below zero, so it would form until it had pushed the Fermi level back.", "The remaining notes are on the crystal's structure and ground state.", "The crystal lies 18 meV per atom above another structure of this formula, a measured one (COD 2004987) in space group C2/m."]}, "run_times": {"this_property": ["Our DFT code, r²SCAN single point (10 atoms, 98 k-points): 4 s on 4 vCPUs (AMD EPYC).", "Our DFT code, HSE06 single point with band energies (10 atoms, 4×4×4 k-mesh, bands at 1 k-point): 14 s on 16 vCPUs (AMD EPYC).", "Our DFT code, r²SCAN single point with band energies (10 atoms, 6×6×6 k-mesh, bands at 4 k-points): 6 s on 4 vCPUs (AMD EPYC).", "Our DFT code, r²SCAN DFPT Γ-point phonons, permittivity and Born charges with their ground state (10 atoms, 98 k-points, 98-point k-mesh for the density and further k-points of its own for the field's response): 11 s on 16 vCPUs (AMD EPYC).", "pydefect, finite-size charge corrections, 11 runs: 2 to 4 s each on 4 vCPUs (AMD EPYC), summing to 27 s.", "Its runs, timed or not, include those on the perfect crystal, and any on an element, but not those behind its hull of competing phases."]}}